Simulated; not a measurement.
{"formula": "Cs2Na(NH2)3", "space_group": "P4_2/m", "property": "refractive index and optical absorption", "method": {"name": "r²SCAN by independent particles, moved to HSE06's gap, without excitons, local fields, phonons or spin–orbit coupling", "program": "dft", "known_error": "In our tests on 54 crystals with direct gaps over 1.2 eV, it missed the refractive index measured below the gap by 3% on average, while Abbe numbers were about a quarter too high, and absorption near the edge was often only half the measured."}, "notes": ["The onsets share the error of HSE06's gap. In our tests on 150 semiconductors to which it gave 1 to 4 eV, HSE06 missed the measured gap by 0.3 eV on average, and was up to about 1 eV too narrow in ionic ones.", "The remaining notes are on the crystal's structure and ground state.", "The gap in r²SCAN is typically 20 to 30% too narrow, by our tests."], "structure": {"cell": {"a": 7.708, "c": 13.255}, "sites": [["Cs", "2a", 0, 0, 0], ["Cs", "2f", 0.5, 0.5, 0.25], ["Cs", "4i", 0, 0.5, 0.1564], ["Na", "4j", 0.3682, 0.3398, 0], ["N", "4j", 0.2989, 0.6469, 0], ["N", "8k", 0.1961, 0.7221, 0.3491], ["H", "8k", 0.0817, 0.6615, 0.3669], ["H", "8k", 0.1567, 0.8125, 0.2974], ["H", "8k", 0.2698, 0.3089, 0.44]], "relaxed_in": "r²SCAN", "starting_structure": "a guess, made by putting other elements into another crystal's structure, and relaxing or resizing it with learned potentials"}, "values": {"refractive_index_at_long_wavelengths": 1.6, "electronic_permittivity": 2.54, "refractive_index_at_589_nm": 1.63, "refractive_index_at_589_nm_by_polarisation": {"across c": 1.63, "along c": 1.62}, "birefringence_at_long_wavelengths": 0.012, "birefringence_at_589_nm": 0.014, "abbe_number": 23, "onset_of_direct_absorption_at_1_per_μm_eV": 3.27, "onset_above_band_gap_eV": 0.22, "onset_of_direct_absorption_at_10_per_μm_eV": 5.29, "direct_absorption_at_589_nm_per_μm": 0, "efficiency_of_an_ideal_solar_cell_0.5_μm_thick_by_direct_absorption_percent": 2.3}, "ground_state": {"method": "r²SCAN", "program": "dft", "energy_above_hull_meV_per_atom": 0, "magnetic_order": "none"}, "notes_on_the_results": {"notes": ["Every transition is moved up by 0.85 eV, which makes the least direct gap 3.17 eV, as in HSE06. The band gap in HSE06 is 3.06 eV, and without phonons nothing is absorbed between the two.", "The transition across r²SCAN's least direct gap, at Γ, is weak: its Kane energy 2|p|²/m is 0.39 eV, as a mean over polarisations (0.58 across c and 0.00 along c). That is summed over the 2 transitions within about 0.03 eV of the lowest. The first transition at that point whose mean Kane energy is 1 eV or more lies 2.13 eV higher.", "The polarisations' onsets lie close together: their spread, from where one reaches 1 per μm to where all do, is 0.03 eV.", "Up to 10 eV, the mean ε₂, smoothed by 0.1 eV, has peaks of 0.38 at 4.0 eV, 1.8 at 7.2 eV and 1.6 at 9.3 eV.", "Sunlight (AM1.5G) offers 1.6 mA/cm² above the band gap of 3.06 eV, of which a film 500 nm thick on a mirror, with no reflection at its front, absorbs 0.9 by direct transitions. With only the radiative loss of a perfect absorber with that gap, a film's efficiency would be 2.3%."]}, "run_times": {"this_property": ["HSE06 single point with band energies (48 atoms, 18 k-points, bands at 4 k-points): 35 s on 32 vCPUs (Intel Xeon).", "r²SCAN single point with independent-particle optics (48 atoms, 36 k-points, 18-point k-mesh for the optics, 255 bands, k·p interpolation between the k-points): 40 s on 16 vCPUs (Intel Xeon).", "r²SCAN single point with independent-particle optics (48 atoms, 36 k-points, 1 k-point for the optics, 71 empty bands): 17 s on 16 vCPUs (Intel Xeon).", "Together these used 34 vCPU-minutes."]}}